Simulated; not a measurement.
{"formula": "LiMn3Al2O6(OH)6", "space_group": "C2/m", "property": "orbital make-up of the electronic states", "method": {"name": "r²SCAN+U+rVV10 (U = 1.7 eV on Mn), with Löwdin's projections of the states", "program": "our DFT code", "known_error": "In our tests on eleven compounds of Cr to Ni, VASP's U, which acts on other orbitals than our DFT code's, gave the d states 1 to 9 points more of the valence edge, in one made the lowest empty state another band's, and moved the d states' centre up by up to 0.4 eV and the anion's p down by up to 0.6 in the five where those were compared, while another choice of orbitals often changes a share by 10 to 60% of itself."}, "notes": ["Our DFT code projects the states on free atoms' orbitals, made orthogonal by Löwdin's method, and our own script averages over energy, so counts and shares are approximate.", "A shell's centre is the mean energy of the middle 80% of its filled states, over all its element's atoms, and its marks are the means around their 10% and 90% points. Its count includes its share of the bonds, so a formally empty shell has one too.", "What a shell has below the lowest energy that is counted, as in the 2s bands of N, O and F, is left out, so its count can be short.", "Energies are from the valence-band top, and states are counted down to −12 eV. A shell may have gaps between its marks, so its centre is a mean and needn't be a level. Weight in a distant band can pull a mark far out, and the centre too.", "The U lowers the filled states of the shell that it acts on and raises the empty ones, so these figures depend on its size.", "The shares of the highest filled and the lowest empty state are means over any states that are degenerate with them. Those within 0.3 eV can differ, since a flatter band nearby can outweigh that state.", "The rest of the states lies in shells that aren't named, such as most elements' outer s, or in no orbital, as between the atoms. Most metals' empty p shells aren't projected on, so their neighbours' counts and shares take in part of that weight.", "The remaining notes are on the crystal's structure and ground state.", "In our tests on oxides, the gap in r²SCAN with a U missed measured ones by 0.5 eV on average, and was about as often too wide as too narrow.", "r²SCAN+U+rVV10 can choose the wrong magnetic order, or give one to a crystal that really has none."], "caution": "The crystal's structure or ground state is in some doubt; see the notes after the results.", "values": {"filled_shells": {"Mn 3d": {"electrons_per_atom": 4.8, "centre_eV": -4.62, "lower_mark_eV": -6.9, "upper_mark_eV": -2.1}, "Al 3p": {"electrons_per_atom": 0.7, "centre_eV": -5.02, "lower_mark_eV": -7.9, "upper_mark_eV": -2.7}, "O 2p": {"electrons_per_atom": 5.0, "centre_eV": -3.88, "lower_mark_eV": -7.0, "upper_mark_eV": -1.7}, "H 1s": {"electrons_per_atom": 0.3, "centre_eV": -6.97, "lower_mark_eV": -8.6, "upper_mark_eV": -4.6}}, "shares_within_0.3_eV_of_the_valence_band_top_percent": {"O 2p": 53, "Mn 3d": 44, "the rest": 3}, "shares_within_0.3_eV_of_the_conduction_band_bottom_percent": {"Mn 3d": 58, "O 2p": 35, "the rest": 6}, "shares_of_the_highest_filled_state_percent": {"O 2p": 54, "Mn 3d": 43, "the rest": 3}, "shares_of_the_lowest_empty_state_percent": {"Mn 3d": 60, "O 2p": 33, "the rest": 7}}, "structure": {"cell": {"a": 5.1, "b": 8.65, "c": 9.555, "beta": 100.19}, "sites": [["Li", "2a", 0, 0, 0], ["Mn", "2d", 0, 0.5, 0.5], ["Mn", "4h", 0, 0.1649, 0.5], ["Al", "4g", 0, 0.3329, 0], ["O", "4i", 0.1682, 0, 0.6093], ["O", "4i", 0.3275, 0, 0.8964], ["O", "8j", 0.2051, 0.331, 0.6002], ["O", "8j", 0.2156, 0.1803, 0.1042], ["H", "4i", 0.2686, 0, 0.7936], ["H", "8j", 0.2419, 0.1748, 0.2074]], "relaxed_in": "r²SCAN+U+rVV10 (U = 1.7 eV on Mn)", "starting_structure": "a calculated one from the Materials Project"}, "ground_state": {"method": "r²SCAN+U+rVV10", "program": "our DFT code", "energy_above_hull_meV_per_atom": 0, "magnetic_order": "antiferromagnetic"}, "notes_on_the_results": {"notes": ["The remaining notes are on the crystal's structure and ground state.", "The electrons with a U may settle in several states, and this is the lowest that a search found in this cell."]}, "run_times": {"this_property": ["Our DFT code, r²SCAN+U+rVV10 single point with density of states (48 atoms, 80 k-points, 539-point k-mesh for the density of states, spin-polarised): 10 min on 16 vCPUs (AMD EPYC)."]}}